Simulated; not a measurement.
{"formula": "Y3MgPd2", "space_group": "P4/mmm", "property": "Bader charges", "method": {"name": "r²SCAN, with Bader's analysis of the density", "program": "our DFT code", "known_error": "In our tests on over 100 crystals, our DFT code's and VASP's mean charges of an element differed by 0.01 e in the median, and by about 0.3 e at most, in perchlorates, where our DFT code's match a calculation with all the electrons."}, "notes": ["Sites are numbered by element in the order of the structure's list, and are given only where an element's atoms differ by 0.05 e or more.", "A Bader charge is not an oxidation state: in a salt it's usually smaller, and in an alloy it also counts how the atoms share the space.", "Our own script averages the atoms' charges, and gives any maximum of the density on a bond between two like atoms of a non-metal or metalloid to those atoms.", "Electrons between the atoms, as in an electride, count as an atom's unless the density has a maximum there."], "structure": {"cell": {"a": 3.552, "c": 11.21}, "sites": [["Y", "1a", 0, 0, 0], ["Y", "2g", 0, 0, 0.3032], ["Mg", "1d", 0.5, 0.5, 0.5], ["Pd", "2h", 0.5, 0.5, 0.1577]], "relaxed_in": "r²SCAN", "starting_structure": "a calculated one from the Alexandria database"}, "values": {"mean_charges_e": {"Y": 1.46, "Mg": -0.59, "Pd": -1.9}, "charges_of_unlike_sites_e": {"Y1": 1.65, "Y2": 1.37}, "mean_basin_volumes_Å3": {"Y": 18.0, "Mg": 28.1, "Pd": 29.7}}, "ground_state": {"method": "r²SCAN", "program": "our DFT code", "energy_above_hull_meV_per_atom": 47, "magnetic_order": "none"}, "run_times": {"this_property": ["Our DFT code, r²SCAN single point with Bader charges (6 atoms, 588 k-points): 16 s on 4 vCPUs (AMD EPYC)."]}}